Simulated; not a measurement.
{"formula": "Pt3AuBe2", "space_group": "P4/mmm", "property": "plasma frequency and Fermi velocity", "method": {"name": "r²SCAN", "program": "The DFT code and BoltzTraP2 26.3.1", "known_error": "In our tests on 28 metals, its plasma frequencies missed the measured ones by 13% in the median and were mostly too high, most of all in the magnets Fe and FeSn, at 1.7 and 2.6 times the measured."}, "notes": ["BoltzTraP2 interpolated the bands from 255 irreducible k-points. The sums over the Fermi surface are at 300 K, without spin–orbit coupling. The plasma frequency is Drude's, unscreened. All electrons are taken to have one mean free path λ, which isn't calculated. Correlations that make electrons heavier are left out."], "structure": {"cell": {"a": 2.809, "c": 9.9}, "sites": [["Pt", "1a", 0, 0, 0], ["Pt", "2g", 0, 0, 0.2825], ["Au", "1d", 0.5, 0.5, 0.5], ["Be", "2h", 0.5, 0.5, 0.15]], "relaxed_in": "r²SCAN", "starting_structure": "a calculated one from the Alexandria database"}, "values": {"plasma_frequency_eV": 6.51, "rms_fermi_velocity_1e5_m_per_s": 9.14, "resistivity_times_mean_free_path_1e-16_ohm_m2": 11.6, "lowest_plasma_frequency_eV": 5.52, "highest_plasma_frequency_eV": 6.95, "resistivity_times_mean_free_path_along_best_axis_1e-16_ohm_m2": 10.5, "resistivity_times_mean_free_path_along_worst_axis_1e-16_ohm_m2": 14.6}, "ground_state": {"method": "r²SCAN", "program": "dft", "energy_above_hull_meV_per_atom": 12, "magnetic_order": "none"}, "notes_on_the_results": {"notes": ["The plasma frequency is 6.95 eV in the ab plane and 5.52 along c, with a root mean square of 6.51. On their own k-mesh, these sums have 0.25 states per eV and atom at the Fermi level.", "The resistivity times λ is 10.5 × 10⁻¹⁶ Ω m² in the ab plane and 14.6 along c, with a harmonic mean of 11.6."]}, "run_times": {"this_property": ["r²SCAN single point with band energies, 3 runs (6 atoms, 588 k-points): from 18 s (bands at 320 k-points) to 27 s (bands at 255 k-points) on 4 vCPUs (Intel Xeon), summing to 69 s.", "BoltzTraP2, band interpolation and Boltzmann transport, 2 runs (6 atoms, 8 bands): 13 s (255 irreducible k-points) and 14 s (110 irreducible k-points) on 4 vCPUs (Intel Xeon).", "Together these used 6.4 vCPU-minutes."]}}